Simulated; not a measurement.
{"formula": "Cs2CeSnS4", "space_group": "P2/m", "property": "Mössbauer parameters", "of": {"nucleus": "119Sn"}, "method": {"name": "r²SCAN+rVV10", "program": "dft", "known_error": "In our tests its isomer shifts missed 27 measured ones by 0.12 mm/s on average, and its splittings were typically a quarter off, and too large for tin(II)."}, "notes": ["The parameters are for atoms at rest. Velocities are for the γ ray of 23.87 keV. The splitting has the sign of eQVzz, for the excited level's tabulated quadrupole moment Q of −132 mb (Stone, IAEA, INDC(NDS)-0833, 2021).", "The isomer shift is against CaSnO₃ or SnO₂, from the density at the nucleus by a straight line that is fitted to the measured shifts of 27 sites. How well it ranks similar crystals hasn't been tested.", "Spin–orbit coupling is left out, which can move the gradients at and beside Ce and Sn. In our tests it moved some heavy elements' by next to nothing, and Bi's in Bi₂Se₃ by over half.", "The remaining notes are on the crystal's structure and ground state.", "r²SCAN leaves the 4f electron of trivalent Ce at the Fermi level, which can make an insulator a metal. A partly filled 4f shell has several states in r²SCAN, and a calculation can end in one that is up to 0.1 eV per atom above the lowest.", "The ground state's two gaps alone don't show whether spin–orbit coupling has inverted the bands.", "With spin–orbit coupling a gap in r²SCAN+rVV10 is usually too narrow, unless the bands are inverted, so it needn't be nearer the real one than the gap without."], "caution": "The crystal's structure or ground state is in some doubt; see the notes after the results.", "structure": {"cell": {"a": 7.314, "b": 4.178, "c": 8.239, "beta": 106.52}, "sites": [["Cs", "1a", 0, 0, 0], ["Cs", "1e", 0.5, 0.5, 0], ["Ce", "1f", 0, 0.5, 0.5], ["Sn", "1g", 0.5, 0, 0.5], ["S", "2m", 0.2178, 0, 0.6826], ["S", "2n", 0.2544, 0.5, 0.3166]], "relaxed_in": "r²SCAN+rVV10", "starting_structure": "a calculated one from the Alexandria database"}, "values": {"sites": {"Sn": {"isomer_shift_mm_per_s": 3.76, "quadrupole_splitting_mm_per_s": -0.12, "Vzz_1e21_V_per_m2": 1.3, "asymmetry": 0.7, "Vzz_axis": "towards a neighbouring S"}}}, "ground_state": {"method": "r²SCAN+rVV10", "program": "dft", "energy_above_hull_meV_per_atom": 83, "magnetic_order": "none"}, "notes_on_the_results": {"notes": ["By Löwdin's projections, Sn's valence shell holds 1.84 s and 1.60 p electrons, of which the p orbital along the axis of Vzz holds 0.52 electrons, and the two across it 0.54 each on average. These counts move charge from anions to cations, so they compare only between sites with like neighbours, and to about 0.03 electron. In our tests an imbalance of under 0.2 electron followed the gradient poorly. In a few test crystals an s electron was worth about +3.6 mm/s of shift, and a p electron −0.4.", "The remaining notes are on the crystal's structure and ground state.", "In r²SCAN+rVV10, a gap as narrow as this crystal's is often half the real one, or less.", "Its Ce comes out tetravalent, with no moment, which is doubtful in a compound without N, O, F or Cl: in our tests Ce was trivalent in all 30 such compounds that had a gap and a measured structure, though most of their formulas ask for that. So the real crystal, if it exists, may have moments on Ce, and then a narrower gap or none, whatever the method's usual error."]}, "run_times": {"this_property": ["r²SCAN+rVV10 single point with electric field gradients (8 atoms, 168 k-points): 73 s on 4 vCPUs (Intel Xeon).", "r²SCAN+rVV10 single point (8 atoms, 168 k-points): 77 s on 4 vCPUs (Intel Xeon).", "Together these used 10 vCPU-minutes."]}}